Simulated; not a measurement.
{"formula": "Au4ZnIn", "space_group": "Imma", "property": "electric field gradients and quadrupole couplings", "method": {"name": "r²SCAN", "program": "dft", "known_error": "These runs use's own PAW data, which differ from the ground state's."}, "notes": ["The gradients are for atoms at rest. Vzz is the tensor's principal value of largest size. A coupling is the size of eQVzz/h, for the isotope's tabulated quadrupole moment Q (Stone, IAEA, INDC(NDS)-0833, 2021). A site's number counts its element's sites in the structure's order.", "Spin–orbit coupling is left out, which can move the gradients at and beside Au and In. In our tests it moved some heavy elements' by next to nothing, and Bi's in Bi₂Se₃ by over half."], "caution": "Some of these results are doubtful; see the notes after them.", "values": {"sites": {"Au1": {"Vzz_1e21_V_per_m2": 5.76, "asymmetry": 0.45, "Vzz_axis": "at 48° to its shortest bond (to Zn)", "isotope": "197Au", "quadrupole_coupling_size_MHz": 76.2, "highest_NQR_line_MHz": 39.4}, "Au2": {"Vzz_1e21_V_per_m2": -6.75, "asymmetry": 0.4, "Vzz_axis": "along a", "isotope": "197Au", "quadrupole_coupling_size_MHz": 89.3, "highest_NQR_line_MHz": 45.8}, "Zn": {"Vzz_1e21_V_per_m2": 6.11, "asymmetry": 0.44, "isotope": "67Zn", "quadrupole_coupling_size_MHz": 18.0, "highest_NQR_line_MHz": 5.22}, "In": {"Vzz_1e21_V_per_m2": 8.29, "asymmetry": 0.33, "isotope": "115In", "quadrupole_coupling_size_MHz": 155, "highest_NQR_line_MHz": 25.5}}}, "structure": {"cell": {"a": 4.638, "b": 17.213, "c": 5.437}, "sites": [["Au", "8h", 0, 0.0778, 0.4205], ["Au", "8h", 0, 0.1603, 0.9159], ["Zn", "4a", 0, 0, 0], ["In", "4e", 0, 0.25, 0.4429]], "relaxed_in": "r²SCAN", "starting_structure": "a calculated one from the Alexandria database"}, "ground_state": {"method": "r²SCAN", "program": "dft", "energy_above_hull_meV_per_atom": 45, "magnetic_order": "none"}, "notes_on_the_results": {"notes": ["At Au1, a coarser mesh of k-points changes the gradient by 11%.", "At Au2, a coarser mesh of k-points changes the gradient by 14%.", "By Löwdin's projections in the DFT code, Au1's d orbitals hold 9.77 electrons, and dxy + dx²−y² − (dxz + dyz)/2 − dz² is −0.03, with z along the axis of Vzz; Au2's d orbitals hold 9.73 electrons, and dxy + dx²−y² − (dxz + dyz)/2 − dz² is +0.03, with z along the axis of Vzz. These counts move charge from anions to cations, so they compare only between sites with like neighbours, and to about 0.03 electron. A positive imbalance makes Vzz more positive, but uneven p orbitals, which aren't counted, often outweigh it.", "The gradient at Au1 and Au2 is less sure than the known error says. Those of linear gold(I) were 11 to 38% too small, and those of square-planar gold(III) up to 1.9 mm/s off, most of all where the measured one is near zero.", "At Zn and In, a coarser mesh of k-points may change the gradient by up to a quarter, or by 0.04 × 10²¹ V/m² where it is small."]}, "run_times": {"this_property": ["r²SCAN single point with electric field gradients (12 atoms, 972 k-points): 2.2 min on 4 vCPUs (Intel Xeon).", "r²SCAN single point with electric field gradients on a coarser k-mesh as a check (12 atoms, 405 k-points): 34 s on 4 vCPUs (Intel Xeon).", "r²SCAN single point (12 atoms, 405 k-points): 1.8 min on 4 vCPUs (Intel Xeon).", "Together these used 18 vCPU-minutes."]}}